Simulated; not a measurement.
{"step": "Mo(CH2CHCH2)Cp(CO)2* → Mo(CH2CHCH)Cp(CO)2* + H*", "covered_by": "(Cp)*, 2 in the cell, or 1.1 a nm²", "abbreviations": {"Cp": "cyclopentadienyl, C5H5"}, "face": "Mo(110)", "about": "Part of a network of reactions for the thermal atomic layer deposition of Mo on itself. The slab was cut from the crystal at rev-vdW-DF2's lattice (a = 3.149 Å), and is 6.7 Å thick, with its lowest 50% of atoms held. In rev-vdW-DF2's tests of this slab with Cl, CO and an adatom, a finer k-mesh than the energies' moved an energy of adsorption by up to 0.03 eV (1.5%), a wider cell (where the site was the same) by 0.02 eV (0.8%), and more held layers by 0.02 eV (0.9%), where the percentages are of those energies' mean size. ", "method": "Plane-wave PAW DFT in our DFT code. rev-vdW-DF2 made the structures and vibrations, from starts that learned potentials proposed, and r²SCAN+rVV10, optB88-vdW and RPBE are single points on those structures. optB88-vdW is close kin to rev-vdW-DF2, so their agreement shows little. RPBE has no dispersion, so it binds large fragments too weakly, to the slab and to each other. A star marks what is adsorbed. Energies are electronic, with no zero-point energy unless they say so. PET-MAD ran with D3 dispersion. The slab is Mo100, with its lowest 50 atoms held, in a cell of 1.75 nm² by 25 Å, with a dipole correction. Its k-mesh is 2×2 shifted for structures and 3×3 for energies, which are extrapolated from a Gaussian smearing of 0.2 eV. Each energy had a search for lower electronic states. rev-vdW-DF2's also tested for a magnet, and the other methods have spin only where it found one. In a bond or a structure the slab's atoms are marked (s) and the layer's (l), and z is from the slab's highest atom under the layer alone. Atoms count as bonded within 1.22 times the sum of their covalent radii plus 0.1 Å, and hollows of different stacking aren't told apart. Wavenumbers are with the slab held still, so by the reduced mass the stretch of a bond to one of its atoms is too low, by up to about half where that atom is much the lighter. The layer is held still too, so the stretch of a heavy atom's bond to one of its light atoms can be several times too low. The layer's copies are spectators, and whatever the equation names is added to them. Every structure has that same count, which stay whole on the slab but are arranged anew, and its energy is taken against the layer alone, as its own search arranged it, which needn't be the lowest way. What is added can squeeze the spectators into the rest of a small cell, which can cost more than on a wide face at this coverage. Only a metal atom that is added, bare or in a complex, may bond to spectators, and not if one of its ligands is their like. Any other bond to one counts as another species, and so as another step. Whether such a layer would form, or last at a process's temperature, isn't tested here. Each reactant and product is at its lowest found, in a cell of its own with the whole layer. But Mo(CH2CHCH2)Cp(CO)2* was sought by landing the free molecule, so a lower form may lie behind a barrier. A path may pass through such a form, and the values still count from the given one.", "the_layer_alone_in_rev-vdW-DF2": {"copies_by_their_bonds": {"C to 1 Mo; C to 2 Mo (×4)": 2}}, "search": "The learned potential PET-MAD began 18 scans and 40 guesses with the bonds half made, tried tops in 64 further arrangements of the spectators, and refined the lowest. DFT tried 3 of its lowest paths, and a lower one may exist. Moves between sites, of the spectators too, are taken to be faster than the step.", "known_errors": ["Against 15 barriers of small molecules on Ru, Rh, Ir and NiAl, derived from measurements (three are those of functionals that match molecular beams, one of them RPBE), the mean absolute error was 0.41 eV (46% of the mean size) in rev-vdW-DF2, 0.50 (55%) in r²SCAN+rVV10, 0.35 (39%) in optB88-vdW and 0.16 (18%) in RPBE. On average rev-vdW-DF2 put the 7 from the gas 0.56 eV (77%) too low, the 5 splittings on the surface 0.29 eV (31%) too low and the 3 recombinations 0.28 eV (22%) too high. In rev-vdW-DF2, 29 differences between them of over 0.2 eV (0.87 on average) were 58% off, and 86% had the right sign. So rev-vdW-DF2 missed our pass mark (0.2 eV and 25%, with differences under 50% off and 85% right in sign). RPBE met it. Trends between faces are barely tested. No measured case had a halogen, a precursor or a large ligand, or was on Mo or a silicide.", "In all 26 whole reactions that were checked against tabulated enthalpies (of metal halides, carbonyls and RuO₄), all four methods put the way from the gaseous precursor to the film too far uphill, by a mean 1.6 to 1.9 eV a molecule (47% to 57% of the mean size). Their spread doesn't show this error, and how it's shared among the steps is unknown.", "That check is of clean faces. Among spectators only two values were checked, water's binding among O on Ru and CO's barrier to burning among O on Rh (with 0.44 of a layer, against the measured 0.5), and the mean absolute error was 0.18 eV (20% of the mean size) in rev-vdW-DF2, 0.33 (37%) in r²SCAN+rVV10, 0.18 (21%) in optB88-vdW and 0.27 (30%) in RPBE. These are too few for a pass.", "A lower arrangement may exist. A fragment that is no step's reactant has seldom had such a start.", "Of 161 random states and tops on covered faces, a search twice as long from another seed found one lower by over 0.1 eV for 29 (18%), by 1.12 eV at most, and only a higher one for 25. It found one for 1 of the 2 that had none.", "In 14 random cases with no spin in the narrower cells, VASP's r²SCAN+rVV10 gave the saddles' heights over their two ends within 0.008 eV of this program's on average (1.0% of their mean size), and 0.04 eV at worst."], "outcome": "The top is a saddle that was converged on DFT's forces, with a negative curvature along its mode. DFT relaxations from its two sides gave the structures before and after it. Those could stop at 0.05 eV/Å, so either may be a shelf and no true minimum.", "top_above_the_reactants_eV": {"covered": {"r²SCAN+rVV10": 0.61, "optB88-vdW": 0.64, "RPBE": 0.65}, "clean": {"rev-vdW-DF2": 0.46, "r²SCAN+rVV10": 0.46, "optB88-vdW": 0.51, "RPBE": 0.54}}, "top_above_the_free_molecule_eV": {"covered": {"r²SCAN+rVV10": -5.1, "optB88-vdW": -4.19, "RPBE": -1.51, "signs": "agree"}, "clean": {"rev-vdW-DF2": -4.71, "r²SCAN+rVV10": -5.28, "optB88-vdW": -4.35, "RPBE": -1.79}}, "rise_of_the_top_from_the_clean_face_eV": {"r²SCAN+rVV10": 0.18, "optB88-vdW": 0.16, "RPBE": 0.29, "signs": "agree"}, "entrance": "PET-MAD pressed the molecule through the layer onto the slab and lifted it off in several ways, and DFT relaxed only the highest point of the lowest one or two, with the height of its centre held and springs that keep its bonds from stretching far, which can raise it. A point whose layer then moved by over 0.8 Å is passed over, so the easiest way in may be lower. It lay 4.1 Å from the slab, and at -0.35 eV against the free molecule in rev-vdW-DF2. So no clear barrier over the gas was seen, but the potential may hide one further in.", "rates": {"about": "By transition-state theory, at kT/h over the highest in free energy of the top and the two sides, with no tunnelling, diffusion or count of equivalent paths. Where two fragments meet, a constant is per site, and is to be multiplied by both coverages. The adsorbate's atoms vibrate harmonically on a rigid slab, with imaginary modes and those under 50 cm⁻¹ raised to that, which understates the entropy of what is loosely bound. They leave out the layer's own vibrations and the entropy of its arrangements. The products apart have no energy here, so no rise to them is counted.", "°C": [200, 300, 400], "forward": {"rev-vdW-DF2_zero_point_change_to_the_top_eV": -0.14, "rev-vdW-DF2_prefactor_over_the_top_at_300_°C_per_s": "1.2e+13", "log10_rate_constant_per_s": {"rev-vdW-DF2": [8.3, 9.2, 9.8], "r²SCAN+rVV10": [8.0, 9.0, 9.6], "optB88-vdW": [7.7, 8.7, 9.4], "RPBE": [7.6, 8.6, 9.3], "range": [0.7, 0.6, 0.5], "range_without_RPBE": [0.6, 0.5, 0.4]}}, "from_the_gas": {"about": "Of an ideal gas that is trapped at every collision, and then either leaves or takes this step, on 15 sites a nm². It assumes a free way to where the path begins, which may be a ready hole in the layer, so the real chance may be orders of magnitude lower.", "collisions_per_site_and_s_at_10_Pa": [5000.0, 4600.0, 4200.0], "log10_chance_per_collision_if_the_way_in_is_free": {"rev-vdW-DF2": [0.0, 0.0, 0.0], "r²SCAN+rVV10": [0.0, 0.0, 0.0], "optB88-vdW": [0.0, 0.0, 0.0], "RPBE": [0.0, 0.0, 0.0], "range": [0.0, 0.0, 0.0], "range_without_RPBE": [0.0, 0.0, 0.0]}}}, "in_rev-vdW-DF2": {"apart": {"Mo(CH2CHCH2)Cp(CO)2*": "Mo to 4 Mo; C to 3 Mo (×3); H to 1 Mo; C to 1 Mo; C to 2 Mo; O to 1 Mo; O to 2 Mo"}, "along_the_path": {"before": {"eV_against_the_top_on_the_structures_mesh": -0.48, "parting_C7–H8_Å": 1.13, "bonded": "Mo to 4 Mo; C to 3 Mo (×3); H to 1 Mo; C to 1 Mo; C to 2 Mo; O to 1 Mo; O to 2 Mo"}, "top": {"eV_against_the_top_on_the_structures_mesh": 0.0, "parting_C7–H8_Å": 1.61, "bonded": "Mo to 4 Mo; C to 3 Mo (×3); H to 1 Mo (×2); C to 1 Mo; C to 2 Mo; O to 1 Mo; O to 2 Mo"}, "after": {"eV_against_the_top_on_the_structures_mesh": -0.8, "parting_C7–H8_Å": 2.85, "bonded": "Mo to 4 Mo; C to 3 Mo (×4); H to 1 Mo; C to 1 Mo; H to 3 Mo; O to 1 Mo; O to 2 Mo"}}, "at_the_top": {"bonds_to_the_slab_Å": {"Mo1–Mo(s)": [2.63, 2.97, 3.22, 3.22], "C2–Mo(s)": [2.31, 2.38, 2.39], "H3–Mo(s)": [2.06], "C5–Mo(s)": [2.26], "C7–Mo(s)": [2.15, 2.38], "H8–Mo(s)": [1.82], "C20–Mo(s)": [2.11, 2.26, 2.34], "O21–Mo(s)": [2.12], "C22–Mo(s)": [2.08, 2.26, 2.37], "O23–Mo(s)": [2.12, 2.44]}, "own_bonds_Å": {"C2–H3": 1.15, "Mo1–C5": 2.64, "C2–C5": 1.5, "C5–C7": 1.44, "Mo1–C10": 2.38, "Mo1–C12": 2.35, "C10–C12": 1.42, "Mo1–C14": 2.33, "C12–C14": 1.43, "Mo1–C16": 2.37, "C14–C16": 1.43, "Mo1–C18": 2.4, "C10–C18": 1.43, "C16–C18": 1.42, "Mo1–C20": 2.11, "C20–O21": 1.36, "Mo1–C22": 2.12, "C22–O23": 1.38}, "bader_charge_e": -3.08, "bader_charges_e": {"Mo1": 1.11, "C2": -0.45, "C5": -0.27, "C7": -0.44, "C10": -0.14, "C12": -0.1, "C14": -0.12, "C16": -0.1, "C18": -0.13, "C20": -0.24, "O21": -1.08, "C22": -0.28, "O23": -1.08}, "work_function_eV": {"the_layer_alone": 4.06, "with_it": 3.53}, "wavenumbers_cm-1": "982i 49 79 83 128 129 151 164 178 194 229 270 275 289 317 326 330 339 343 364 407 419 423 466 524 533 568 578 591 619 655 680 782 812 817 820 823 829 904 919 928 993 995 999 1005 1031 1054 1056 1064 1093 1113 1162 1248 1253 1302 1350 1354 1414 1423 1564 2409 2740 2956 3064 3125 3131 3139 3150 3157", "to_the_nearest_spectators_Å": ["H3–H(l) 2.39", "O21–H(l) 2.72"], "structure_Å": "Mo1 0.00 0.00 2.21; C2 -1.46 -3.44 1.60; H3 -2.40 -4.04 1.87; H4 -0.61 -4.00 2.07; C5 -1.62 -2.08 2.21; H6 -1.28 -1.99 3.24; C7 -2.78 -1.35 1.76; H8 -3.83 -2.54 1.51; H9 -3.11 -0.54 2.42; C10 0.50 -0.71 4.43; H11 0.69 -1.76 4.66; C12 1.48 0.24 4.02; H13 2.54 0.04 3.87; C14 0.83 1.48 3.80; H15 1.29 2.40 3.45; C16 -0.56 1.31 4.10; H17 -1.32 2.08 4.02; C18 -0.76 -0.03 4.49; H19 -1.71 -0.47 4.77; C20 -0.83 1.75 1.36; O21 -1.15 3.00 1.76; C22 1.92 -0.24 1.34; O23 3.25 -0.18 1.70; Mo(s) -1.16 -1.66 0.03; Mo(s) -2.09 0.87 -0.08; Mo(s) 1.50 -1.69 -0.09; Mo(s) 0.72 1.00 -0.11; Mo(s) -2.97 -4.15 -0.11; Mo(s) -0.18 -4.27 -0.14; Mo(s) -3.97 -1.57 -0.02; Mo(s) -0.22 3.48 -0.08; Mo(s) 3.38 0.98 -0.07; Mo(s) 4.30 -1.55 -0.02; H(l) -1.55 -6.10 2.74; H(l) -0.09 5.40 2.50"}}, "doubts": ["Some of these results are doubtful; see the notes after them."], "notes_on_the_results": {"doubts": ["On PET-MAD 6 of 56 starts of Mo(CH2CHCH2)Cp(CO)2* broke up, so it may split where it reaches the slab, as most of those starts put it in a ready hole in the layer. Its state is only the lowest that stayed whole.", "On PET-MAD 19 of 112 starts of Mo(CH2CHCH2)Cp(CO)2* on the clean face broke up, so it may split as it lands. Its state is only the lowest that stayed whole."]}, "run_times": ["a search for a fragment's layers with the learned potential PET-MAD (190 atoms): 2,971 s on 16 vCPUs (AMD EPYC).", "anneals by molecular dynamics, and relaxations with a learned potential, and not DFT (120 atoms): 97 s on one shared H100.", "relaxations with a learned potential, and not DFT (120 atoms): 1 s on one shared H100.", "rev-vdW-DF2 relaxation of a slab in our DFT code, 4 runs (120 atoms): 166 to 228 s each on 16 vCPUs (AMD EPYC).", "rev-vdW-DF2 single point on a slab in our DFT code, with a search for lower electronic states, 2 runs (120 atoms): 59 to 611 s each on 16 vCPUs (AMD EPYC).", "a search for a fragment's poses with the learned potential PET-MAD (123 atoms): 1,533 s on 16 vCPUs (AMD EPYC).", "a search for a step's saddles with the learned potential PET-MAD, 2 runs (123 to 143 atoms): 1,744 to 2,184 s each on 16 vCPUs (AMD EPYC).", "a search for a fragment's poses among spectators with the learned potential PET-MAD (143 atoms): 2,875 s on 16 vCPUs (Intel Xeon).", "rev-vdW-DF2 search for a saddle and its ends in our DFT code, with the learned potential PET-MAD choosing the steps (143 atoms): 2,349 s on 16 vCPUs (AMD EPYC).", "r²SCAN+rVV10 single point on a slab in our DFT code, with a search for lower electronic states, 2 runs (120 to 143 atoms): 259 to 488 s each on 16 vCPUs (AMD EPYC, Intel Xeon).", "optB88-vdW single point on a slab in our DFT code, with a search for lower electronic states, 2 runs (120 to 143 atoms): 110 to 147 s each on 16 vCPUs (AMD EPYC).", "RPBE single point on a slab in our DFT code, with a search for lower electronic states, 2 runs (120 to 143 atoms): 79 to 293 s each on 16 vCPUs (AMD EPYC, Intel Xeon).", "a run of our DFT code that needed more memory (143 atoms): 1,395 s on 16 vCPUs (Intel Xeon).", "rev-vdW-DF2 single point on a slab in our DFT code, with a search for lower electronic states (143 atoms): 284 s on 32 vCPUs (AMD EPYC).", "rev-vdW-DF2 force constants of an adsorbate by finite differences in our DFT code, 4 runs (143 atoms): 1,441 to 3,493 s each on 16 vCPUs (AMD EPYC, Intel Xeon)."]}